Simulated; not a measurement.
{"formula": "ZrMnSn", "space_group": "P6_3/mmc", "property": "plasma frequency and Fermi velocity", "method": {"name": "r²SCAN", "program": "The DFT code and BoltzTraP2 26.3.1", "known_error": "In our tests on 28 metals, its plasma frequencies missed the measured ones by 13% in the median and were mostly too high, most of all in the magnets Fe and FeSn, at 1.7 and 2.6 times the measured."}, "notes": ["BoltzTraP2 interpolated the bands from 144 irreducible k-points. The sums over the Fermi surface are at 300 K, without spin–orbit coupling. The plasma frequency is Drude's, unscreened. All electrons are taken to have one mean free path λ, which isn't calculated. Correlations that make electrons heavier are left out.", "These are the figures of the magnetic order that is given, and can change much with that order.", "The remaining notes are on the crystal's structure and ground state.", "r²SCAN can give a metal moments that are too large, or that the real one lacks, and can choose the wrong order.", "r²SCAN's large moments on Mn made several metals' volumes over 5% too large in our tests."], "caution": "The crystal's structure or ground state is in some doubt; see the notes after the results.", "structure": {"cell": {"a": 4.698, "c": 6.145}, "sites": [["Zr", "2a", 0, 0, 0], ["Mn", "2c", "1/3", "2/3", 0.25], ["Sn", "2d", "1/3", "2/3", 0.75]], "relaxed_in": "r²SCAN", "starting_structure": "a calculated one from the Alexandria database"}, "values": {"plasma_frequency_eV": 3.62, "rms_fermi_velocity_1e5_m_per_s": 3.72, "resistivity_times_mean_free_path_1e-16_ohm_m2": 15.4, "lowest_plasma_frequency_eV": 2.87, "highest_plasma_frequency_eV": 4.77, "resistivity_times_mean_free_path_along_best_axis_1e-16_ohm_m2": 9.26, "resistivity_times_mean_free_path_along_worst_axis_1e-16_ohm_m2": 22.9, "spin_polarisation_of_current_percent": 12}, "ground_state": {"method": "r²SCAN", "program": "dft", "energy_above_hull_meV_per_atom": 43, "magnetic_order": "ferromagnetic"}, "notes_on_the_results": {"notes": ["The plasma frequency is 2.87 eV in the ab plane and 4.77 along c, with a root mean square of 3.62.", "The resistivity times λ is 22.9 × 10⁻¹⁶ Ω m² in the ab plane and 9.26 along c, with a harmonic mean of 15.4.", "The mean plasma frequency is 2.71 eV for the majority spin and 2.40 eV for the minority spin, which add in squares. In these sums the two spins have 0.35 and 0.36 states per eV and atom, with root-mean-square velocities of 3.98 and 3.45 × 10⁵ m/s. With one relaxation time, the current's spin polarisation is 12%, in favour of the majority spin.", "The remaining notes are on the crystal's structure and ground state.", "The crystal lies 43 meV per atom above another structure of this formula, one from our own calculations in space group P-62m."]}, "run_times": {"this_property": ["r²SCAN single point with band energies (6 atoms, 968 k-points, bands at 70 k-points, spin-polarised): 47 s on 4 vCPUs (Intel Xeon).", "r²SCAN single point with band energies, 2 runs (6 atoms, 968 k-points, spin-polarised): 16 s (bands at 144 k-points) and 23 s (bands at 320 k-points) on 16 vCPUs (Intel Xeon).", "BoltzTraP2, band interpolation and Boltzmann transport, 2 runs (6 atoms, 10 bands): 7 s (144 irreducible k-points) and 8 s (70 irreducible k-points) on 4 vCPUs (Intel Xeon).", "Together these used 15 vCPU-minutes."]}}